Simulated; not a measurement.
{"material": "amorphous SiO₂/largely crystalline HfO₂ with an oxide layer of 75% Ca and 25% Zr", "family": "dipole layers between amorphous silica and largely crystalline hafnia", "design": {"dopant": "Ca", "codopant": "Zr", "share": 25}, "added_cations_1e14_per_cm2": {"Ca": 5.44, "Zr": 1.81}, "method": "Learned potentials made this structure. NEP89 quenched the two films, and PET-MAD relaxed them, and then, with every mass set to 25 u, melted the middle of the stack at 5000 K, held it at 3200 K for 4.5 ps, cooled it to 1400 K in 9 ps and then to 100 K, and relaxed it. r²SCAN at 500 eV (PAW, Γ point, dipole correction) then relaxed it for up to 12 steps, towards 0.12 eV/Å. Atoms tagged 0 stayed where the potentials put them, and those tagged 2 moved as one body. The undoped stacks' and crystalline oxides' values were calculated beforehand in the DFT code, with the same PAW files. A threshold shift is the vacuum step of a blank, which is the same stack with a layer of HfO₂, less this stack's.", "check_against_measurements": "This method missed its check: for six elements, differences between mean shifts were 0.32 V off, where 0.25 was allowed and predicting no change gives 0.44. That supports a large change's direction, and not its size. The other quantities are unchecked. No measured shift was compared for Ca. No measured shift was compared for Zr.", "limits": "There is no silicon channel, gate metal or fixed charge, and the layer was put at the interface by hand. The potentials have no explicit long-range electrostatics. PET-MAD's energies favour large dipoles more than r²SCAN's do, so it probably exaggerates differences between layers. The slab's free faces can set its gap. The melt's height is fixed by an assumed volume for each oxide, which the added thickness mostly repeats.", "note": "This is one small glass. Its step scatters from glass to glass by 0.6 to 1.2 V, depending on the layer, so only the mean of many is a prediction. A state's shares are as the DFT code divides it among the atoms, and another division would give other shares.", "zero_of_the_shifts": "The blank only adds HfO₂ to HfO₂, which should shift nothing, yet its vacuum step lies 0.26 ± 0.05 V from that of the stack with no layer, for an unknown cause. So the zero of these shifts is unsure by about that much, and those from the blank were mostly more negative than the measured ones.", "threshold_shift_of_all_cells_V": {"mean": -0.646, "standard_error": 0.07, "cells": 127, "mean_from_the_stack_with_no_layer": -0.382}, "r2SCAN": {"vacuum_step_hafnia_less_silica_eV": -1.614, "slab_gap_eV": 3.672, "highest_filled_state_shares": {"O": 0.94, "Si": 0.04, "Hf": 0.0, "Ca": 0.02, "Zr": 0.0}, "lowest_empty_state_shares": {"O": 0.39, "Si": 0.0, "Hf": 0.61, "Ca": 0.0, "Zr": 0.01}, "threshold_shift_V": 0.021, "largest_force_left_eV_per_angstrom": 0.094, "dopants": {"Ca": {"effective_coordination_number": 4.69, "oxygen_bond_angstrom": 2.33, "share_of_its_oxygens_on_Si": 0.44, "share_of_its_oxygens_on_Hf": 0.68}, "Zr": {"effective_coordination_number": 4.96, "oxygen_bond_angstrom": 2.07, "share_of_its_oxygens_on_Si": 0.27, "share_of_its_oxygens_on_Hf": 0.73}}, "Si_O_Si_bridges": 43, "oxygens_on_one_Si": 10, "O_O_bonds": 0}, "structure_from_the_learned_potentials": {"cell_angstrom": [10.5, 10.5, 29.0], "elements": "O O O Si O O Si O O Si Si Si O O Si Si O Si O Si O Si Si Si O O Si O Si O O O Si Si O O Si O O Si O O Si O O O O O O O O O O Si O Si Si O O Si O O O O O O O O Si O O O O O O O Hf Hf Hf Hf Hf Hf O Hf O Hf O O O O Hf O Hf O O O Hf O O Hf O O O O O O Hf Hf O O O O Hf Hf O O O O O O O O O O Hf O O O O O Hf Hf Hf Hf O Hf O Hf O O O O O Hf O O Ca Ca O O O O Zr Ca O O Ca Zr Ca O Ca O", "tags": "100100001000001110111101111100100010100001000010111100110001100001110101211222212111111212221122221122111111212121212111212221212211222212121221111111111111111111", "positions_angstrom": [[4.077, 9.373, 12.648], [1.394, 6.51, 7.552], [8.62, 4.161, 5.294], [0.938, 4.55, 12.549], [8.257, 10.079, 8.834], [5.277, 7.773, 5.766], [3.845, 8.242, 6.334], [9.301, 0.424, 6.733], [4.792, 8.304, 10.314], [4.896, 7.31, 9.045], [1.675, 0.043, 8.92], [8.517, 4.153, 8.422], [9.757, 8.275, 7.466], [2.667, 0.768, 7.883], [8.582, 9.947, 10.459], [7.173, 2.125, 11.097], [5.84, 1.785, 12.007], [6.628, 7.547, 6.62], [4.221, 5.879, 9.666], [0.548, 8.23, 10.956], [4.075, 2.271, 10.076], [2.936, 8.09, 15.461], [4.367, 3.67, 6.337], [3.744, 8.271, 11.598], [10.197, 9.635, 10.729], [10.159, 4.686, 11.593], [8.566, 4.793, 11.389], [0.991, 5.728, 13.698], [2.022, 5.938, 6.169], [6.277, 7.185, 8.187], [7.808, 8.892, 11.416], [3.202, 4.806, 6.203], [3.911, 0.792, 6.872], [8.727, 9.536, 7.384], [6.572, 2.502, 9.631], [3.847, 7.892, 7.938], [0.421, 7.241, 13.848], [3.892, 2.138, 5.914], [4.679, 3.568, 7.926], [0.535, 7.675, 8.272], [0.061, 2.708, 6.463], [7.895, 3.371, 11.815], [7.195, 4.681, 5.965], [7.486, 8.92, 6.552], [1.434, 8.998, 8.516], [0.747, 5.16, 5.452], [9.515, 7.493, 14.603], [3.81, 9.864, 6.092], [0.116, 7.203, 9.774], [8.23, 0.921, 11.047], [2.137, 8.195, 11.192], [3.347, 1.898, 12.689], [7.202, 4.192, 7.503], [10.064, 4.243, 6.114], [3.98, 9.379, 15.352], [3.677, 5.376, 11.127], [5.148, 2.332, 8.855], [7.341, 6.294, 5.904], [0.371, 0.977, 8.719], [4.367, 2.506, 11.651], [2.166, 0.208, 10.404], [2.702, 7.331, 5.58], [9.688, 4.899, 7.565], [8.979, 2.593, 8.539], [5.714, 4.137, 5.487], [2.191, 4.764, 11.485], [4.628, 4.17, 11.749], [8.287, 4.933, 9.8], [9.943, 1.676, 7.587], [2.633, 7.978, 17.015], [5.21, 1.019, 7.868], [0.777, 3.152, 13.376], [10.056, 0.827, 23.706], [8.502, 7.038, 17.928], [1.432, 6.533, 18.771], [1.307, 3.22, 21.69], [3.059, 4.637, 22.171], [1.306, 1.974, 23.278], [8.312, 7.219, 23.281], [8.312, 3.274, 19.631], [6.559, 4.638, 22.17], [6.514, 3.02, 16.05], [6.961, 1.95, 19.136], [8.362, 8.419, 19.502], [0.863, 4.262, 17.76], [4.974, 8.175, 19.57], [4.668, 6.42, 18.755], [8.318, 8.468, 21.698], [3.875, 6.796, 15.151], [1.308, 5.748, 21.89], [10.059, 9.883, 22.184], [1.31, 8.469, 21.697], [1.177, 8.314, 19.546], [6.782, 7.163, 19.794], [10.062, 8.516, 23.66], [3.058, 8.517, 23.654], [8.308, 1.972, 23.276], [3.056, 3.27, 23.646], [6.3, 6.36, 16.382], [5.744, 8.047, 15.543], [10.057, 3.268, 23.651], [4.807, 0.499, 21.887], [10.054, 9.745, 20.086], [6.145, 7.219, 13.736], [5.398, 9.007, 17.704], [3.152, 3.894, 19.74], [6.652, 5.802, 18.249], [9.958, 2.213, 14.756], [4.81, 5.752, 21.882], [8.236, 3.059, 15.041], [6.556, 3.269, 23.642], [4.581, 1.211, 18.689], [3.056, 9.886, 22.18], [6.38, 0.27, 18.15], [3.063, 6.075, 23.699], [8.308, 4.46, 18.013], [8.31, 0.495, 21.891], [10.056, 4.513, 20.068], [0.736, 9.352, 17.868], [5.499, 3.946, 17.674], [3.058, 0.829, 23.702], [6.53, 9.681, 20.018], [1.306, 0.497, 21.893], [4.805, 3.225, 21.687], [6.557, 9.886, 22.179], [6.53, 4.392, 20.057], [6.56, 6.075, 23.698], [7.302, 9.11, 14.842], [8.314, 3.22, 21.689], [8.31, 5.748, 21.887], [10.249, 0.507, 18.348], [4.974, 3.025, 19.418], [4.806, 1.975, 23.272], [4.811, 7.221, 23.277], [10.058, 6.073, 23.703], [10.059, 4.635, 22.175], [8.35, 9.979, 17.998], [1.31, 7.22, 23.282], [9.974, 0.558, 13.838], [6.561, 8.517, 23.651], [3.092, 9.133, 19.828], [4.809, 8.474, 21.695], [6.555, 0.828, 23.7], [10.063, 5.78, 18.494], [3.907, 6.654, 12.116], [1.574, 8.184, 14.515], [1.316, 0.932, 12.194], [3.045, 10.226, 17.684], [1.627, 1.392, 18.532], [10.409, 7.724, 12.368], [7.98, 5.984, 12.266], [6.26, 1.097, 16.316], [7.901, 7.818, 13.127], [5.03, 5.337, 13.826], [9.872, 2.04, 19.58], [5.256, 3.309, 14.712], [4.827, 0.538, 13.863], [1.253, 3.152, 19.357], [3.024, 5.735, 17.464], [9.933, 7.219, 19.972], [9.342, 9.553, 15.682], [10.086, 1.221, 16.472]]}, "structure_after_r2SCAN": {"cell_angstrom": [10.5, 10.5, 29.0], "elements": "O O O Si O O Si O O Si Si Si O O Si Si O Si O Si O Si Si Si O O Si O Si O O O Si Si O O Si O O Si O O Si O O O O O O O O O O Si O Si Si O O Si O O O O O O O O Si O O O O O O O Hf Hf Hf Hf Hf Hf O Hf O Hf O O O O Hf O Hf O O O Hf O O Hf O O O O O O Hf Hf O O O O Hf Hf O O O O O O O O O O Hf O O O O O Hf Hf Hf Hf O Hf O Hf O O O O O Hf O O Ca Ca O O O O Zr Ca O O Ca Zr Ca O Ca O", "tags": "100100001000001110111101111100100010100001000010111100110001100001110101211222212111111212221122221122111111212121212111212221212211222212121221111111111111111111", "positions_angstrom": [[4.083, 9.401, 12.607], [1.394, 6.51, 7.552], [8.62, 4.161, 5.294], [1.064, 4.572, 12.463], [8.257, 10.079, 8.834], [5.277, 7.773, 5.766], [3.845, 8.242, 6.334], [9.301, 0.424, 6.733], [4.85, 8.318, 10.298], [4.896, 7.31, 9.045], [1.675, 0.043, 8.92], [8.517, 4.153, 8.422], [9.757, 8.275, 7.466], [2.667, 0.768, 7.883], [8.648, 9.954, 10.434], [7.25, 2.132, 11.04], [5.936, 1.786, 11.966], [6.628, 7.547, 6.62], [4.278, 5.876, 9.644], [0.632, 8.264, 10.914], [4.105, 2.272, 10.098], [3.22, 8.06, 15.419], [4.367, 3.67, 6.337], [3.809, 8.268, 11.577], [10.261, 9.645, 10.666], [10.264, 4.644, 11.532], [8.667, 4.785, 11.368], [1.122, 5.756, 13.596], [2.022, 5.938, 6.169], [6.277, 7.185, 8.187], [7.91, 8.88, 11.39], [3.202, 4.806, 6.203], [3.911, 0.792, 6.872], [8.727, 9.536, 7.384], [6.594, 2.509, 9.599], [3.847, 7.892, 7.938], [0.615, 7.275, 13.828], [3.892, 2.138, 5.914], [4.679, 3.568, 7.926], [0.535, 7.675, 8.272], [0.061, 2.708, 6.463], [7.974, 3.369, 11.765], [7.195, 4.681, 5.965], [7.486, 8.92, 6.552], [1.434, 8.998, 8.516], [0.747, 5.16, 5.452], [9.726, 7.51, 14.608], [3.81, 9.864, 6.092], [0.14, 7.203, 9.781], [8.295, 0.923, 11.022], [2.222, 8.14, 11.121], [3.499, 1.892, 12.733], [7.202, 4.192, 7.503], [10.064, 4.243, 6.114], [4.235, 9.378, 15.275], [3.77, 5.385, 11.109], [5.148, 2.332, 8.855], [7.341, 6.294, 5.904], [0.371, 0.977, 8.719], [4.466, 2.519, 11.657], [2.218, 0.176, 10.387], [2.702, 7.331, 5.58], [9.688, 4.899, 7.565], [8.979, 2.593, 8.539], [5.714, 4.137, 5.487], [2.284, 4.78, 11.385], [4.724, 4.18, 11.731], [8.322, 4.957, 9.794], [9.943, 1.676, 7.587], [3.076, 7.95, 17.001], [5.21, 1.019, 7.868], [1.007, 3.183, 13.301], [10.555, 0.837, 23.545], [8.956, 7.076, 17.776], [1.931, 6.488, 18.714], [1.806, 3.23, 21.53], [3.558, 4.648, 22.011], [1.806, 1.985, 23.117], [8.811, 7.23, 23.12], [8.801, 3.297, 19.473], [7.058, 4.649, 22.01], [6.841, 3.059, 15.913], [7.437, 1.982, 18.989], [8.841, 8.446, 19.346], [1.329, 4.284, 17.59], [5.442, 8.21, 19.427], [5.143, 6.456, 18.644], [8.817, 8.479, 21.538], [4.156, 6.772, 15.079], [1.807, 5.758, 21.73], [10.558, 9.894, 22.023], [1.809, 8.48, 21.537], [1.682, 8.318, 19.372], [7.256, 7.204, 19.648], [10.562, 8.526, 23.5], [3.557, 8.528, 23.493], [8.807, 1.983, 23.115], [3.555, 3.28, 23.486], [6.671, 6.383, 16.257], [6.019, 8.074, 15.497], [10.556, 3.279, 23.491], [5.306, 0.509, 21.727], [10.546, 9.761, 19.929], [6.312, 7.335, 13.631], [5.816, 9.067, 17.558], [3.634, 3.919, 19.583], [7.128, 5.841, 18.113], [10.236, 2.285, 14.689], [5.309, 5.762, 21.722], [8.55, 3.181, 14.916], [7.055, 3.279, 23.481], [5.048, 1.251, 18.558], [3.555, 9.896, 22.02], [6.845, 0.315, 18.013], [3.562, 6.085, 23.539], [8.781, 4.494, 17.869], [8.809, 0.506, 21.731], [10.54, 4.541, 19.904], [1.227, 9.405, 17.723], [5.93, 3.994, 17.559], [3.557, 0.84, 23.542], [7.008, 9.712, 19.859], [1.805, 0.507, 21.732], [5.304, 3.236, 21.527], [7.056, 9.897, 22.019], [7.03, 4.424, 19.904], [7.059, 6.086, 23.538], [7.553, 9.14, 14.767], [8.813, 3.23, 21.529], [8.81, 5.759, 21.727], [10.73, 0.543, 18.217], [5.456, 3.048, 19.3], [5.305, 1.985, 23.111], [5.31, 7.232, 23.117], [10.558, 6.084, 23.543], [10.558, 4.645, 22.015], [8.809, 10.014, 17.856], [1.809, 7.231, 23.122], [10.207, 0.624, 13.779], [7.06, 8.528, 23.491], [3.574, 9.185, 19.704], [5.308, 8.484, 21.535], [7.054, 0.839, 23.54], [10.541, 5.809, 18.332], [4.015, 6.656, 12.102], [1.817, 8.133, 14.534], [1.498, 0.949, 12.194], [3.514, 10.277, 17.548], [2.091, 1.456, 18.325], [10.551, 7.831, 12.382], [8.135, 5.957, 12.303], [6.686, 1.124, 16.173], [8.118, 7.836, 13.092], [5.351, 5.373, 13.704], [10.364, 2.065, 19.459], [5.545, 3.342, 14.617], [5.05, 0.496, 13.774], [1.725, 3.19, 19.199], [3.519, 5.694, 17.374], [10.414, 7.25, 19.788], [9.582, 9.648, 15.582], [10.403, 1.304, 16.394]]}, "run_times": ["melt and quench of 2 cells with the learned potential PET-MAD, 64 runs (162 atoms): 1,955 to 5,903 s each on 4 vCPUs (AMD EPYC, Intel Xeon).", "r²SCAN relaxation, 127 runs (162 atoms): 81 to 926 s each on 16 vCPUs (AMD EPYC, Intel Xeon).", "HSE06 single point, 4 runs (162 atoms): 489 to 983 s each on 16 vCPUs (AMD EPYC, Intel Xeon)."]}